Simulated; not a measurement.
{"series": "AlN with 3 Zr on cation sites and 1 cation vacancy, in a cell of 48 formula units, as a film", "what_changes": "the strain", "about": "These values are gathered from the members' own records, and the series may have further members that aren't given here. A pair of members is compared in the methods that have both. The methods disagree on it if two put it in opposite orders, each by more than any stated margin, and it's otherwise too close to tell if one is within that margin. Signs are counted likewise. A percentage is null where the mean size is within the margin. Agreement between methods doesn't show that they're right.", "quantities": [{"quantity": "the wurtzite phase's gap, in eV", "methods_and_checks": ["DFT, from structures that the learned potential PET-MAD proposed. Each semilocal functional has its own relaxations, and any other method is a single point on those of r²SCAN+rVV10. A film is a bulk cell, strained from its own composition's stress-free wurtzite phase. The gap counts a defect's level. The nearest checks against measurements follow. The HSE06 gap, against AlScN, AlBN, AlYN and ZnMgO films: 12% off on 13 values (mark 10%); the changes are 39% off; 7 of 8 go the right way. This missed our marks."], "members": [{"member": "-3%", "r²SCAN+rVV10": 2.84, "r²SCAN": 2.85, "PBEsol": 2.39, "LDA": 2.37, "HSE06": 3.68}, {"member": "-2%", "r²SCAN+rVV10": 2.84, "r²SCAN": 2.86, "PBEsol": 2.4, "LDA": 2.38, "HSE06": 3.69}, {"member": "-1%", "r²SCAN+rVV10": 2.85, "r²SCAN": 2.86, "PBEsol": 2.41, "LDA": 2.39, "HSE06": 3.7}, {"member": "0%", "r²SCAN+rVV10": 2.86, "r²SCAN": 2.87, "PBEsol": 2.43, "LDA": 2.41, "HSE06": 3.71}, {"member": "1%", "r²SCAN+rVV10": 2.88, "r²SCAN": 2.88, "PBEsol": 2.46, "LDA": 2.44, "HSE06": 3.73}, {"member": "2%", "r²SCAN+rVV10": 2.9, "r²SCAN": 2.91, "PBEsol": 2.49, "LDA": 2.47, "HSE06": 3.75}, {"member": "3%", "r²SCAN+rVV10": 2.94, "r²SCAN": 2.94, "PBEsol": 2.53, "LDA": 2.52, "HSE06": 3.79}], "agreement": {"margin": 0.03, "all methods": {"on_each_member's_sign": {"agree": 7, "disagree": 0}, "on_each_pair's_order": {"agree": 9, "disagree": 0, "too_close_to_tell": 12}}, "r²SCAN against r²SCAN+rVV10": {"on_each_member's_sign": {"agree": 7, "disagree": 0}, "on_each_pair's_order": {"agree": 9, "disagree": 0, "too_close_to_tell": 12}, "mean_difference": 0.00857, "mean_absolute_difference_as_percent_of_the_mean_size": 0.3, "mean_absolute_difference_in_changes_between_members_as_percent_of_their_mean_size": 17.8}, "PBEsol against r²SCAN+rVV10": {"on_each_member's_sign": {"agree": 7, "disagree": 0}, "on_each_pair's_order": {"agree": 12, "disagree": 0, "too_close_to_tell": 9}, "mean_difference": -0.429, "mean_absolute_difference_as_percent_of_the_mean_size": 14.9, "mean_absolute_difference_in_changes_between_members_as_percent_of_their_mean_size": 44.4}, "LDA against r²SCAN+rVV10": {"on_each_member's_sign": {"agree": 7, "disagree": 0}, "on_each_pair's_order": {"agree": 12, "disagree": 0, "too_close_to_tell": 9}, "mean_difference": -0.447, "mean_absolute_difference_as_percent_of_the_mean_size": 15.6, "mean_absolute_difference_in_changes_between_members_as_percent_of_their_mean_size": 51.1}, "HSE06 against r²SCAN+rVV10": {"on_each_member's_sign": {"agree": 7, "disagree": 0}, "on_each_pair's_order": {"agree": 12, "disagree": 0, "too_close_to_tell": 9}, "mean_difference": 0.849, "mean_absolute_difference_as_percent_of_the_mean_size": 29.5, "mean_absolute_difference_in_changes_between_members_as_percent_of_their_mean_size": 6.7}}}, {"quantity": "the barrier to uniform reversal by the layered hexagonal structure, in meV per formula unit", "methods_and_checks": ["DFT, from structures that the learned potential PET-MAD proposed. Each semilocal functional has its own relaxations, and any other method is a single point on those of r²SCAN+rVV10. A film is a bulk cell, strained from its own composition's stress-free wurtzite phase. A barrier is its top over the starting state, so it leaves out the larger climb from any lower structure on the way. Barriers have no measured values. The nearest checks against measurements follow, for r²SCAN+rVV10. The steepest slope of a uniform reversal's energy against its polarisation, in stress-free cells, against alloy films' coercive fields: 4.0 times as large on 9 values (mark 50%). This missed our marks. In clamped AlScN it's 6 times. Films switch by nuclei and moving walls. That slope's relative changes, against those of coercive fields: the changes are 39% off; 12 of 14 go the right way. This met our marks."], "members": [{"member": "-3%", "r²SCAN+rVV10": 552.5, "r²SCAN": 552.7, "PBEsol": 511.9, "LDA": 526.3, "HSE06": 544.6}, {"member": "-2%", "r²SCAN+rVV10": 474.2, "r²SCAN": 476.8, "PBEsol": 433.9, "LDA": 444.7, "HSE06": 467.2}, {"member": "-1%", "r²SCAN+rVV10": 399.9, "r²SCAN": 404.4, "PBEsol": 360.8, "LDA": 368.2, "HSE06": 394.0}, {"member": "0%", "r²SCAN+rVV10": 329.8, "r²SCAN": 335.8, "PBEsol": 292.4, "LDA": 296.7, "HSE06": 324.9}, {"member": "1%", "r²SCAN+rVV10": 263.7, "r²SCAN": 270.9, "PBEsol": 228.5, "LDA": 230.1, "HSE06": 259.8}, {"member": "2%", "r²SCAN+rVV10": 201.2, "r²SCAN": 209.3, "PBEsol": 168.7, "LDA": 167.8, "HSE06": 198.3}, {"member": "3%", "r²SCAN+rVV10": 142.1, "r²SCAN": 150.7, "PBEsol": 112.6, "LDA": 109.7, "HSE06": 140.1}], "agreement": {"margin": 2.0, "all methods": {"on_each_member's_sign": {"agree": 7, "disagree": 0}, "on_each_pair's_order": {"agree": 21, "disagree": 0}}, "r²SCAN against r²SCAN+rVV10": {"on_each_member's_sign": {"agree": 7, "disagree": 0}, "on_each_pair's_order": {"agree": 21, "disagree": 0}, "mean_difference": 5.31, "mean_absolute_difference_as_percent_of_the_mean_size": 1.6, "mean_absolute_difference_in_changes_between_members_as_percent_of_their_mean_size": 2.0}, "PBEsol against r²SCAN+rVV10": {"on_each_member's_sign": {"agree": 7, "disagree": 0}, "on_each_pair's_order": {"agree": 21, "disagree": 0}, "mean_difference": -36.4, "mean_absolute_difference_as_percent_of_the_mean_size": 10.8, "mean_absolute_difference_in_changes_between_members_as_percent_of_their_mean_size": 2.8}, "LDA against r²SCAN+rVV10": {"on_each_member's_sign": {"agree": 7, "disagree": 0}, "on_each_pair's_order": {"agree": 21, "disagree": 0}, "mean_difference": -31.4, "mean_absolute_difference_as_percent_of_the_mean_size": 9.3, "mean_absolute_difference_in_changes_between_members_as_percent_of_their_mean_size": 1.6}, "HSE06 against r²SCAN+rVV10": {"on_each_member's_sign": {"agree": 7, "disagree": 0}, "on_each_pair's_order": {"agree": 21, "disagree": 0}, "mean_difference": -4.93, "mean_absolute_difference_as_percent_of_the_mean_size": 1.5, "mean_absolute_difference_in_changes_between_members_as_percent_of_their_mean_size": 1.5}}}, {"quantity": "the barrier on the lowest free path found, in meV per formula unit", "methods_and_checks": ["DFT, from structures that the learned potential PET-MAD proposed. Each semilocal functional has its own relaxations, and any other method is a single point on those of r²SCAN+rVV10. A film is a bulk cell, strained from its own composition's stress-free wurtzite phase. A barrier is its top over the starting state, so it leaves out the larger climb from any lower structure on the way. On a free path the rows of atoms needn't reverse in step, so its barrier depends on the cell's size. The main method is r²SCAN+rVV10. The other methods have only the saddle that is highest in the main one. Barriers have no measured values. The nearest checks against measurements follow, for r²SCAN+rVV10. The steepest slope of a uniform reversal's energy against its polarisation, in stress-free cells, against alloy films' coercive fields: 4.0 times as large on 9 values (mark 50%). This missed our marks. In clamped AlScN it's 6 times. Films switch by nuclei and moving walls. That slope's relative changes, against those of coercive fields: the changes are 39% off; 12 of 14 go the right way. This met our marks."], "members": [{"member": "-3%", "r²SCAN+rVV10": 71.6, "r²SCAN": 67.2, "PBEsol": 71.6, "LDA": 75.4, "HSE06": 67.5}, {"member": "-2%", "r²SCAN+rVV10": 78.8, "r²SCAN": 74.5, "PBEsol": 77.9, "LDA": 81.9, "HSE06": 75.0}, {"member": "-1%", "r²SCAN+rVV10": 76.4, "r²SCAN": 72.5, "PBEsol": 74.9, "LDA": 78.6, "HSE06": 72.8}, {"member": "0%", "r²SCAN+rVV10": 81.0, "r²SCAN": 78.4, "PBEsol": 78.9, "LDA": 81.2, "HSE06": 78.4}, {"member": "1%", "r²SCAN+rVV10": 75.3, "r²SCAN": 73.1, "PBEsol": 72.7, "LDA": 74.7, "HSE06": 73.0}, {"member": "2%", "r²SCAN+rVV10": 65.5, "r²SCAN": 64.0, "PBEsol": 62.6, "LDA": 63.9, "HSE06": 63.6}, {"member": "3%", "r²SCAN+rVV10": 59.6, "r²SCAN": 58.7, "PBEsol": 56.1, "LDA": 56.8, "HSE06": 58.3}], "agreement": {"margin": 2.0, "all methods": {"on_each_member's_sign": {"agree": 7, "disagree": 0}, "on_each_pair's_order": {"agree": 16, "disagree": 0, "too_close_to_tell": 5}}, "r²SCAN against r²SCAN+rVV10": {"on_each_member's_sign": {"agree": 7, "disagree": 0}, "on_each_pair's_order": {"agree": 18, "disagree": 0, "too_close_to_tell": 3}, "mean_difference": -2.83, "mean_absolute_difference_as_percent_of_the_mean_size": 3.9, "mean_absolute_difference_in_changes_between_members_as_percent_of_their_mean_size": 18.6}, "PBEsol against r²SCAN+rVV10": {"on_each_member's_sign": {"agree": 7, "disagree": 0}, "on_each_pair's_order": {"agree": 18, "disagree": 0, "too_close_to_tell": 3}, "mean_difference": -1.93, "mean_absolute_difference_as_percent_of_the_mean_size": 2.7, "mean_absolute_difference_in_changes_between_members_as_percent_of_their_mean_size": 16.3}, "LDA against r²SCAN+rVV10": {"on_each_member's_sign": {"agree": 7, "disagree": 0}, "on_each_pair's_order": {"agree": 18, "disagree": 0, "too_close_to_tell": 3}, "mean_difference": 0.614, "mean_absolute_difference_as_percent_of_the_mean_size": 2.8, "mean_absolute_difference_in_changes_between_members_as_percent_of_their_mean_size": 33.5}, "HSE06 against r²SCAN+rVV10": {"on_each_member's_sign": {"agree": 7, "disagree": 0}, "on_each_pair's_order": {"agree": 19, "disagree": 0, "too_close_to_tell": 2}, "mean_difference": -2.8, "mean_absolute_difference_as_percent_of_the_mean_size": 3.9, "mean_absolute_difference_in_changes_between_members_as_percent_of_their_mean_size": 14.1}}}, {"quantity": "the polarisation that reverses by the layered hexagonal structure, in μC/cm²", "methods_and_checks": ["DFT, from structures that the learned potential PET-MAD proposed. Each semilocal functional has its own relaxations, and any other method is a single point on those of r²SCAN+rVV10. A film is a bulk cell, strained from its own composition's stress-free wurtzite phase. The nearest checks against measurements follow, for r²SCAN+rVV10. The polarisation, against the remanent one of AlScN, AlBN, AlYN, AlGdN, GaScN and ZnMgO films: 7% off on 15 values (mark 10%); the changes are 37% off; 6 of 6 go the right way. This met our marks."], "members": [{"member": "-3%", "r²SCAN+rVV10": 142.6, "r²SCAN": 142.4, "PBEsol": 141.8, "LDA": 143.8}, {"member": "-2%", "r²SCAN+rVV10": 136.6, "r²SCAN": 136.4, "PBEsol": 135.6, "LDA": 137.4}, {"member": "-1%", "r²SCAN+rVV10": 131.0, "r²SCAN": 130.9, "PBEsol": 129.8, "LDA": 131.5}, {"member": "0%", "r²SCAN+rVV10": 125.7, "r²SCAN": 125.7, "PBEsol": 124.2, "LDA": 125.9}, {"member": "1%", "r²SCAN+rVV10": 120.5, "r²SCAN": 120.6, "PBEsol": 118.8, "LDA": 120.3}, {"member": "2%", "r²SCAN+rVV10": 115.3, "r²SCAN": 115.6, "PBEsol": 113.2, "LDA": 114.5}, {"member": "3%", "r²SCAN+rVV10": 109.9, "r²SCAN": 110.4, "PBEsol": 107.3, "LDA": 108.4}], "agreement": {"margin": 0.3, "all methods": {"on_each_member's_sign": {"agree": 7, "disagree": 0}, "on_each_pair's_order": {"agree": 21, "disagree": 0}}, "r²SCAN against r²SCAN+rVV10": {"on_each_member's_sign": {"agree": 7, "disagree": 0}, "on_each_pair's_order": {"agree": 21, "disagree": 0}, "mean_difference": 0.0571, "mean_absolute_difference_as_percent_of_the_mean_size": 0.2, "mean_absolute_difference_in_changes_between_members_as_percent_of_their_mean_size": 2.2}, "PBEsol against r²SCAN+rVV10": {"on_each_member's_sign": {"agree": 7, "disagree": 0}, "on_each_pair's_order": {"agree": 21, "disagree": 0}, "mean_difference": -1.56, "mean_absolute_difference_as_percent_of_the_mean_size": 1.2, "mean_absolute_difference_in_changes_between_members_as_percent_of_their_mean_size": 5.4}, "LDA against r²SCAN+rVV10": {"on_each_member's_sign": {"agree": 7, "disagree": 0}, "on_each_pair's_order": {"agree": 21, "disagree": 0}, "mean_difference": 0.0286, "mean_absolute_difference_as_percent_of_the_mean_size": 0.6, "mean_absolute_difference_in_changes_between_members_as_percent_of_their_mean_size": 7.9}}}]}